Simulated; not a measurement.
{"material": "amorphous Ge₃₇Ti₃₆Si₂₇ oxide", "family": "optical oxide films and glasses", "design": {"base": "Ge", "second": "Si", "second_percent": 27, "third": "Ti", "third_percent": 36, "fourth": null, "fourth_percent": 0}, "nominal_atomic_percent": {"Ge": 12.33, "O": 66.67, "Si": 9.0, "Ti": 12.0}, "method": "One cell of this glass, which learned potentials quenched from the melt and DFT then relaxed. One cell's values scatter about the glass's. Springs kept the hot anions from pairing. So fast a quench leaves more disorder than a real glass has, and the composition may really crystallise or unmix. VASP then calculated the cells in r²SCAN+rVV10 at one k-point, without spin. A cell counts as relaxed if no force is over 0.15 eV/Å. A learned potential proposes how the ions follow a strain or a field, and directions in which it slides are pinned. That can leave one cell's modulus a fifth too high. The moduli are Voigt's averages, an upper bound. Neighbours are counted within 1.32 times the cation's usual distance to its three nearest anions, and their means are over the cations. The mean bond length averages each kind of bond's median. The formation energy is from the elements' crystals and molecules, whose runs had their own cutoff and k-meshes, with no correction. The electrons' responses are plain r²SCAN's. The spectrum is of independent electrons on a finer mesh, with the empty bands raised by HSE06's shift. Tauc's line is fitted where α is 30,000 to 200,000 per cm, and no gap is given where it ends well below the cells' lowest transitions. The index is at 633 nm, from ε∞ in a finite field, with that spectrum's dispersion.", "check_against_measurements": {"summary": "Against measurements on dense films and bulk glasses of oxides and oxynitrides, this method's mean error, and its root-mean-square error in a change, were: density 1% low and 5% (45 cases); Young's modulus 18% low and 21% (29 cases); index 1% high and 3% (34 cases); dielectric constant κ 3% low and 37% (76 cases); Tauc gap 13% low and 23% (31 cases, and 1 with no value). Over amorphous materials of all sorts, they were 1% high and 2% for 50 bond lengths, and 1% high and 13% for 53 coordination numbers. No formation energy or thermal conductivity was compared.", "properties": {"density": {"bar": "met", "least_change_taken_as_resolved": "12%"}, "Young's modulus": {"bar": "missed, with an error in a change of 21% (23% among films), against a bar of 11% and 64% for predicting no change", "least_change_taken_as_resolved": "26%"}, "refractive index": {"bar": "missed, with an error in a change of 4.1% among films, against a bar of 3.5% and 19% for predicting no change", "least_change_taken_as_resolved": "7%"}, "dielectric constant κ": {"bar": "missed, with an error in a change of 37% (45% among films), against a bar of 15% and 90% for predicting no change", "least_change_taken_as_resolved": "57%"}, "Tauc gap": {"bar": "missed, with an error in a change of 23%, against a bar of 9% and 39% for predicting no change", "least_change_taken_as_resolved": "26%"}, "mean bond length": {"bar": "missed, with an error in a change of 2.7% among films, against a bar of 2% and 22% for predicting no change", "least_change_taken_as_resolved": "4%"}, "mean coordination number": {"bar": "missed, with an error in a change of 13% (15% among films), against a bar of 10% and 69% for predicting no change", "least_change_taken_as_resolved": "17%"}}}, "atoms_in_the_cell": {"Ge": 12, "O": 66, "Si": 9, "Ti": 12}, "density_g_per_cm3": 3.378, "youngs_modulus_gpa": 72.943, "mean_coordination": 4.455, "mean_bond_length_angstrom": 1.762, "formation_energy_ev_per_atom": -2.606, "bulk_modulus_gpa": 52.981, "shear_modulus_gpa": 28.706, "failures": [], "structure_from_the_learned_potential": {"cubic_cell_side_angstrom": 11.173, "positions_angstrom": {"Ge": [[1.113, 7.577, 3.519], [7.408, 4.305, 10.832], [2.269, 2.114, 9.71], [1.826, 11.121, 4.748], [9.792, 0.214, 0.247], [7.323, 6.76, 1.499], [8.638, 10.378, 8.704], [9.159, 1.765, 5.109], [3.545, 10.605, 7.208], [3.287, 9.432, 2.34], [0.325, 5.699, 8.662], [4.942, 3.743, 8.825]], "O": [[10.134, 2.174, 3.659], [0.112, 4.131, 7.888], [3.25, 3.309, 8.921], [1.347, 9.111, 8.466], [1.807, 1.648, 5.075], [7.175, 8.355, 0.851], [8.382, 7.378, 6.833], [5.754, 10.387, 0.153], [3.957, 10.533, 8.902], [3.103, 10.421, 3.784], [9.688, 10.522, 1.769], [10.82, 8.169, 6.269], [7.533, 1.665, 2.781], [4.887, 6.928, 5.267], [0.28, 3.989, 5.164], [1.508, 6.542, 7.685], [4.487, 0.691, 6.518], [0.308, 10.701, 4.04], [7.493, 6.286, 9.116], [0.06, 10.835, 10.598], [7.578, 2.4, 5.561], [7.024, 10.342, 2.545], [4.938, 0.719, 2.395], [10.101, 6.721, 8.693], [7.57, 10.77, 7.347], [4.73, 5.465, 9.046], [6.297, 0.371, 4.704], [6.886, 5.316, 5.226], [8.954, 0.064, 4.784], [10.192, 10.739, 8.003], [8.476, 0.037, 10.238], [4.918, 8.824, 2.206], [1.788, 0.901, 8.545], [4.87, 2.807, 4.503], [6.536, 5.833, 0.197], [9.675, 1.91, 0.714], [0.753, 2.604, 10.429], [5.68, 7.654, 7.807], [9.052, 4.149, 10.205], [10.695, 8.337, 3.331], [7.667, 3.782, 1.301], [2.56, 3.974, 3.826], [8.414, 8.703, 9.109], [9.169, 4.509, 6.39], [9.046, 6.499, 1.585], [1.903, 7.796, 5.037], [3.69, 8.846, 6.733], [6.744, 6.864, 3.148], [10.48, 4.127, 1.662], [6.098, 9.105, 5.671], [0.491, 5.259, 10.343], [0.602, 5.978, 3.065], [4.87, 5.166, 3.388], [4.619, 8.121, 10.348], [6.211, 3.342, 9.993], [2.197, 8.094, 2.262], [9.358, 6.418, 4.666], [1.912, 10.483, 6.398], [5.508, 3.178, 7.285], [3.347, 1.503, 10.935], [8.796, 4.347, 3.631], [8.677, 8.958, 4.81], [4.125, 3.152, 1.917], [1.841, 1.764, 2.414], [10.194, 2.112, 6.491], [3.06, 10.321, 0.841]], "Si": [[5.093, 8.081, 6.382], [8.61, 7.23, 8.444], [8.454, 5.051, 5.065], [4.105, 3.76, 3.409], [6.377, 0.574, 3.076], [9.399, 7.761, 5.634], [6.202, 9.494, 1.44], [5.83, 6.093, 4.252], [10.601, 3.695, 6.497]], "Ti": [[1.156, 2.851, 3.915], [1.415, 8.138, 6.819], [3.417, 1.506, 1.575], [8.861, 2.747, 2.206], [5.707, 6.874, 9.432], [7.42, 10.292, 5.606], [10.052, 5.581, 2.754], [4.216, 9.855, 10.546], [0.603, 10.688, 8.86], [10.707, 3.829, 10.977], [5.717, 2.039, 5.883], [9.947, 10.009, 3.485]]}}, "structure_relaxed_by_dft": {"cubic_cell_side_angstrom": 11.063, "positions_angstrom": {"Ge": [[1.102, 7.552, 3.288], [7.497, 4.541, 10.473], [2.332, 2.142, 9.534], [1.706, 11.057, 4.702], [9.608, 0.238, 0.236], [7.4, 6.639, 1.693], [8.471, 10.05, 8.667], [9.277, 1.694, 5.0], [3.07, 10.45, 7.516], [3.349, 9.446, 2.381], [0.467, 5.665, 8.559], [4.937, 3.79, 8.703]], "O": [[10.048, 2.005, 3.448], [0.354, 4.289, 7.467], [3.21, 3.413, 8.745], [1.717, 9.306, 8.478], [1.631, 1.724, 4.776], [7.399, 8.331, 1.278], [8.318, 7.218, 6.773], [5.937, 10.301, 0.383], [4.242, 10.467, 8.864], [3.061, 10.332, 3.861], [9.355, 10.486, 1.743], [10.704, 8.197, 6.291], [7.351, 1.769, 2.734], [4.833, 6.814, 5.409], [0.012, 4.11, 4.676], [1.59, 6.702, 7.706], [3.901, 0.627, 6.477], [0.237, 10.659, 3.88], [7.444, 5.91, 8.959], [0.044, 10.696, 10.58], [7.745, 2.545, 5.383], [6.931, 10.284, 2.941], [4.839, 0.711, 2.496], [10.062, 6.607, 8.68], [7.452, 10.453, 7.289], [4.703, 5.527, 8.923], [6.172, 0.613, 4.869], [6.584, 4.955, 5.27], [8.86, 0.037, 4.853], [10.068, 10.355, 8.0], [8.325, 11.025, 10.102], [4.94, 8.729, 2.312], [1.932, 0.822, 8.395], [4.421, 2.783, 4.489], [6.631, 6.012, 0.184], [9.554, 1.943, 0.592], [0.754, 2.438, 10.192], [5.691, 7.762, 7.808], [9.198, 4.189, 10.054], [10.616, 8.364, 3.071], [7.667, 3.851, 1.062], [2.271, 3.979, 3.458], [8.167, 8.38, 9.132], [9.058, 4.541, 6.28], [9.063, 6.184, 1.782], [1.804, 7.665, 4.889], [3.519, 8.773, 6.745], [6.674, 6.674, 3.293], [10.563, 3.895, 1.781], [5.844, 9.115, 5.53], [0.706, 5.091, 10.19], [0.718, 5.975, 2.725], [4.615, 5.173, 3.427], [4.686, 8.093, 10.391], [6.26, 3.452, 9.806], [2.236, 8.155, 2.124], [9.667, 6.441, 4.573], [1.609, 10.306, 6.295], [5.428, 3.01, 7.21], [3.508, 1.543, 10.674], [8.535, 4.21, 3.602], [8.555, 8.809, 4.764], [4.118, 3.133, 1.837], [1.792, 1.715, 2.086], [10.316, 2.201, 6.321], [3.205, 10.383, 0.879]], "Si": [[4.959, 8.085, 6.397], [8.545, 6.967, 8.36], [7.957, 4.15, 5.14], [3.851, 3.775, 3.296], [6.262, 0.701, 3.209], [9.348, 7.629, 5.586], [6.299, 9.406, 1.707], [5.679, 5.94, 4.34], [10.548, 3.839, 6.194]], "Ti": [[0.937, 2.759, 3.433], [1.435, 8.146, 6.608], [3.454, 1.48, 1.436], [8.691, 2.836, 2.095], [5.691, 6.904, 9.398], [7.294, 10.137, 5.526], [10.105, 5.421, 3.105], [4.416, 9.862, 10.544], [0.555, 10.619, 8.863], [10.722, 3.749, 10.951], [5.035, 1.849, 5.879], [9.767, 9.897, 3.403]]}}, "run_times": ["melt and quench on the learned potential PET-MAD-S 1.6 (with VASP's single points, to correct its pressure), 6 runs (99 to 102 atoms): 8,886 to 21,614 s each on 4 vCPUs (AMD EPYC).", "r²SCAN+rVV10 relaxation in VASP, 6 runs (99 to 102 atoms): 989 to 3,171 s each on 16 vCPUs (AMD EPYC, Intel Xeon).", "r²SCAN response to a field in VASP, 4 runs (99 to 102 atoms): 1,219 to 4,459 s each on 16 vCPUs (AMD EPYC, Intel Xeon).", "r²SCAN+rVV10 force constants in VASP, 4 runs (99 to 102 atoms): 1,386 to 1,780 s each on 16 vCPUs (AMD EPYC, Intel Xeon).", "r²SCAN+rVV10 elastic constants in VASP, 6 runs (99 to 102 atoms): 1,674 to 2,663 s each on 16 vCPUs (AMD EPYC, Intel Xeon).", "HSE06 levels in VASP, 4 runs (99 to 102 atoms): 219 to 382 s each on 16 vCPUs (AMD EPYC, Intel Xeon).", "r²SCAN optical spectrum in VASP, 4 runs (99 to 102 atoms): 882 to 1,231 s each on 16 vCPUs (AMD EPYC).", "r²SCAN response to a field in VASP (again, by damped steps, as the Born charges had missed their sum rule) (99 atoms): 1,988 s on 16 vCPUs (Intel Xeon)."]}